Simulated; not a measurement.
{"formula": "ScTi2Ni4Ge4", "space_group": "Immm", "property": "relaxed structure and formation energy", "method": {"name": "r²SCAN", "program": "dft", "known_error": "On alloys and other crystals with few anions or none in our tests, it missed measured formation enthalpies by 0.05 eV per atom and volumes by 1.5% on average. Its competing phases and elements may have used any of our builds. Put on one zero, their energies agreed within 0.13 meV per atom in nine of ten, but about one magnetic run in fifty ended in another state."}, "notes": ["A learned potential took the relaxation's first steps, and DFT finished it. No distortion of lower symmetry was looked for, except any that an order of spins or orbitals brings, so the crystal may be unstable against one.", "The hull is built from a list of measured and predicted phases of these elements, in the same method. Most of those were relaxed by a learned potential and then loosely by DFT, which in a few left the potential's cell as it was.", "In our tests the cohesive energies of 22 transition metals missed by 0.4 eV per atom on average, and a compound carries its elements' errors in proportion.", "The states at the Fermi level are averaged over about 0.1 eV.", "A label such as Ge1 counts that element's sites, in the structure's order.", "Our list of phases has no other structure of this formula, so none was compared."], "values": {"formation_energy_eV_per_atom": -0.666, "energy_above_hull_meV_per_atom": 29, "cohesive_energy_eV_per_atom": 4.99, "band_gap_eV": 0.0, "states_at_fermi_level_per_eV_per_atom": 0.65, "unenhanced_sommerfeld_coefficient_mJ_per_K2_per_mol_of_atoms": 1.53, "density_g_per_cm3": 7.15, "volume_Å3_per_atom": 14.07, "magnetic_order": "none", "dimensions_of_bonding": 3, "is_polar": false, "nearest_neighbours_Å": {"Ni–Ge": 2.33, "Ti–Ge": 2.71, "Sc–Ge": 2.75}, "neighbours": {"Sc": "6 Ge (2 at 2.75 and 4 at 2.77 Å) and 8 Ni at 3.20 Å", "Ti": "6 Ge (2 at 2.71 and 4 at 2.75 Å), 6 Ni (2 at 2.80 and 4 at 2.81 Å) and 1 Ti at 3.11 Å", "Ni": "4 Ge (1 at 2.33, 1 at 2.35 and 2 at 2.36 Å), 3 Ni (1 at 2.61 and 2 at 2.70 Å), 3 Ti (1 at 2.80 and 2 at 2.81 Å) and 2 Sc at 3.20 Å", "Ge1": "2 Ni at 2.33 Å, 1 Ge at 2.51 Å, 4 Ti at 2.75 Å and 2 Sc at 2.77 Å", "Ge2": "6 Ni (2 at 2.35 and 4 at 2.36 Å), 2 Ti at 2.71 Å and 1 Sc at 2.75 Å"}, "shortest_distances_of_other_pairs_Å": {"Sc–Ti": 3.63, "Sc–Sc": 3.78}, "lowest_mixture_of_other_formulas": [{"formula": "TiNiGe", "space_group": "F-43m", "share_of_atoms": 0.545, "formation_energy_eV_per_atom": -0.749, "structure_is_by_analogy": true}, {"formula": "Sc3Ni4Ge4", "space_group": "Immm", "share_of_atoms": 0.333, "formation_energy_eV_per_atom": -0.764, "structure_is_from": "the Materials Project"}, {"formula": "NiGe", "space_group": "Pnma", "share_of_atoms": 0.121, "formation_energy_eV_per_atom": -0.263, "structure_is_from": "the Materials Project"}], "energy_above_that_mixture_meV_per_atom": 29}, "structure": {"cell": {"a": 3.78, "b": 6.555, "c": 12.49}, "sites": [["Sc", "2a", 0, 0, 0], ["Ti", "4j", 0.5, 0, 0.3757], ["Ni", "8l", 0, 0.3006, 0.3222], ["Ge", "4h", 0, 0.1913, 0.5], ["Ge", "4i", 0, 0, 0.2198]], "relaxed_in": "r²SCAN", "before_relaxation": {"source": "a calculated one from the Open Quantum Materials Database", "space_group": "Immm", "cell": {"a": 3.798, "b": 6.621, "c": 12.587}, "sites": [["Sc", "2a", 0, 0, 0], ["Ti", "4j", 0.5, 0, 0.3763], ["Ni", "8l", 0, 0.3008, 0.3227], ["Ge", "4h", 0, 0.191, 0.5], ["Ge", "4i", 0, 0, 0.2204]]}}, "notes_on_the_results": {"notes": ["The formation energy is relative to hcp Sc (ferromagnetic in r²SCAN, unlike the real metal; the moments lower that metal by about 40 meV per Sc atom), ω-Ti (lower in r²SCAN than its usual form), ferromagnetic fcc Ni and diamond Ge.", "No lower state came from starting with parallel or opposed spins."]}, "run_times": {"relaxation_and_ground_state": ["The learned potential PET-OMat, first guess at the structure, which DFT may not use (11 atoms): 7 s on 4 vCPUs (AMD EPYC).", "r²SCAN single point, 9 runs (11 atoms): from 12 s (240 k-points, light settings) to 38 s (243 k-points, spin-polarised, light settings) on 4 vCPUs (AMD EPYC), summing to 3.9 min.", "r²SCAN single point, 3 runs (spin-polarised, light settings): from 10 s (11 atoms, 243 k-points) to 28 s (22 atoms, 120 k-points) on 16 vCPUs (AMD EPYC), summing to 64 s.", "r²SCAN relaxation (11 atoms, 240 k-points, 6 steps): 12 s on 16 vCPUs (AMD EPYC).", "r²SCAN single point with band energies (11 atoms, 288 k-points, bands at 233 k-points): 15 s on 16 vCPUs (AMD EPYC).", "Together these used 40 vCPU-minutes."]}}